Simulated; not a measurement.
{"subject": "a clean grain boundary", "material": "Ag (fcc)", "boundary": "Σ19 (532)[-111] symmetric tilt boundary", "method": "Plane-wave PAW DFT in our DFT code, at 0 K, without vibrations or spin–orbit coupling. The cell is a periodic bicrystal of 76 atoms, with two equivalent boundaries about 13 Å apart. r²SCAN relaxed its atoms (to 0.01 eV/Å, from a shaken start in place of the program's test for saddles) and its third vector, with the other two held at r²SCAN's bulk lattice. The boundary's energy is the bicrystal's excess over the perfect crystal, on the same k-points in the plane. The work of separation is the energy to part one boundary into two faces in the same repeat, so it has no plastic work and no larger reconstruction. The faces are as the cut leaves them, and may keep part of the boundary. r²SCAN relaxed the faces on a coarser mesh, and their energy is on the bicrystal's. The values in PBEsol and RPBE are single points on r²SCAN's structures, scaled evenly to each method's own bulk volume. The bicrystal's mesh has 64 k-points, a Gaussian smearing of 0.15 eV is extrapolated to none, and the smooth cutoff's middle is 450 eV in r²SCAN, 450 eV in PBEsol and 450 eV in RPBE. The search for lower electronic states was on for these energies.", "search": "Potentials only proposed the structures. 1,692 trials, many with annealing, varied the grains' slide and the boundary's number of atoms, in repeats of up to 2 coincidence cells. Most ran on the learned potential NEP89, and the learned potential PET-MAD ranked the best. The first two searches, which were independent, ended on the same energy. r²SCAN relaxed 6 candidates, and this is the lowest that ended soundly, or the simplest within 0.003 J/m² plus 0.7% of it. The cut is the weakest that the potential found among 72 flat and wavy ones, with the two weakest compared in r²SCAN.", "lab_check": "This sort missed its lab check, of clean boundaries in metals. The median of three of our higher-energy boundaries stood for a polycrystal. The energies were measured hot, and ours are at 0 K. Works of separation are unchecked.", "our_tests": "These are of samples from all our crystals. Of 62 boundaries searched again, about three times as long and from other seeds, 4 fell by 3 to 5% in energy and no other by over 1%. In 30, grains 1.7 times as thick changed the energy by 1.3% on average (at most 6.5%), and the excess volume by 0.03 Å (10% of its mean). Relaxing 13 again, with no symmetry and the program's own tolerances and test for saddles, left 12 within 0.5%, while one grain of the other transformed. On six, VASP's r²SCAN was within 3% of our DFT code's in the work of separation, and in the energy within 4%, or 0.003 J/m² for a twin of 0.02.", "geometry": {"relation": "The upper grain is the lower one turned by 180° about the boundary's normal.", "disorientation_deg": 46.8, "lower_grain's_directions": {"x": "[-111]", "y": "[1-78]"}, "r²SCAN_lattice_constants_A": [4.105, 4.105, 4.105], "in_series": ["symmetric tilt about [-111], at 46.8° (the tilt angle, which is 0° on (110))"]}, "boundary_energy_J_m2": {"r²SCAN": 0.545, "PBEsol": 0.658, "RPBE": 0.435}, "work_of_separation_J_m2": {"r²SCAN": 1.6, "PBEsol": 1.72, "RPBE": 0.89}, "agreement": "The methods agree on the sign of the boundary's energy, and span 41% of r²SCAN's value. The methods agree on the sign of the work of separation, and span 52% of r²SCAN's value.", "r²SCAN_plain_faces": {"about": "r²SCAN relaxed the perfect crystal's slab, 14 Å thick or more and in its smallest repeat, at the flat cut on this plane that the potential found weakest. Where the grains' planes differ, it's the mean of their two slabs. The work to those faces is the work of that cleaving less the boundary's energy.", "work_of_cleaving_the_perfect_crystal_J_m2": 2.15, "work_of_separation_to_those_faces_J_m2": 1.61}, "r²SCAN_form": {"about": "A bond joins atoms within 3.5 Å. An atom is disturbed if its nearest shells, of twelve or more atoms, lie, as a root mean square, over a tenth of the shortest bond from their places in either grain. A hole's radius is the distance from its middle to the nearest nucleus. Counts are for one boundary.", "excess_volume_A3_per_A2": 0.29, "repeat_in_coincidence_cells": 1, "repeat's_area_A2": 51.9, "the_boundary's_plane_is": "no mirror or glide plane", "disturbed_atoms_per_nm2": 30.8, "net_bonds_missing_per_nm2": 17.3, "bonds_cut_in_separation_per_nm2": 32.7, "shortest_distances_A": {"bicrystal": {"Ag–Ag": 2.69}, "bulk": {"Ag–Ag": 2.9}}, "roomiest_hole's_radius_A": {"bicrystal": 2.33, "bulk": 2.05}}, "r²SCAN_sites": {"about": "The 12 most disturbed of the boundary's unlike sites, and then the bulk's.", "columns": ["element", "height_over_the_boundary_A", "in_each_repeat", "bonds", "shortest_bond_A", "mean_bond_A", "voronoi_volume_A3", "bader_charge_e"], "rows": [["Ag", 0.54, 1, 10, 2.69, 2.84, 17.2, -0.03], ["Ag", -0.61, 1, 10, 2.73, 2.85, 17.5, -0.02], ["Ag", 0.55, 1, 11, 2.8, 2.93, 18.5, -0.02], ["Ag", -0.62, 1, 11, 2.76, 2.94, 18.6, -0.01], ["Ag", -1.06, 1, 10, 2.69, 2.89, 18.8, 0.0], ["Ag", 0.82, 1, 11, 2.74, 2.94, 19.2, 0.01], ["Ag", 1.38, 1, 11, 2.86, 2.95, 19.2, 0.01], ["Ag", 1.28, 1, 11, 2.79, 2.88, 17.8, 0.0], ["Ag", -1.59, 1, 11, 2.71, 2.85, 16.9, -0.02], ["Ag", -1.67, 1, 11, 2.81, 2.9, 18.0, -0.01], ["Ag", 2.13, 1, 11, 2.85, 2.92, 18.6, 0.02], ["Ag", 2.0, 1, 11, 2.73, 2.89, 17.6, 0.0], ["Ag", "bulk", null, 12, 2.9, 2.9, 17.3, 0.0]]}, "r²SCAN_other_forms": [{"repeat_in_coincidence_cells": 2, "boundary_energy_J_m2": 0.543, "excess_volume_A3_per_A2": 0.33}, {"repeat_in_coincidence_cells": 2, "boundary_energy_J_m2": 0.565, "excess_volume_A3_per_A2": 0.32}], "r²SCAN_structure": {"about": "The relaxed bicrystal, in Cartesian Å. One boundary lies at z = 12.94, and the other at about 0.", "cell": [[7.11, 0.0, 0.0], [-2.37, 7.305, 0.0], [0.0, 0.0, 25.877]], "atoms": ["Ag 0.65 2.14 0.54", "Ag -1.75 6.61 0.55", "Ag 5.55 3.83 0.82", "Ag 5.42 0.82 1.28", "Ag 3.01 5.19 1.38", "Ag 3.07 2.40 2.00", "Ag 0.66 6.79 2.13", "Ag 0.71 3.98 2.60", "Ag 0.69 0.98 3.02", "Ag -1.72 5.45 3.19", "Ag 5.46 2.59 3.55", "Ag 3.02 6.96 3.87", "Ag 3.06 4.13 4.24", "Ag 3.07 1.22 4.58", "Ag 0.65 5.66 4.88", "Ag 0.70 2.77 5.25", "Ag -1.71 7.17 5.61", "Ag 5.41 4.31 5.90", "Ag 5.44 1.43 6.21", "Ag 3.04 5.84 6.57", "Ag 3.06 2.96 6.91", "Ag 3.05 0.08 7.21", "Ag 0.67 4.50 7.54", "Ag 0.70 1.61 7.92", "Ag -1.72 6.05 8.29", "Ag 5.42 3.18 8.57", "Ag 5.45 0.32 8.84", "Ag 3.04 4.66 9.23", "Ag 3.07 1.77 9.56", "Ag 0.65 6.25 9.82", "Ag 0.66 3.32 10.19", "Ag 0.75 0.51 10.78", "Ag 5.44 4.89 10.99", "Ag 5.46 2.07 11.27", "Ag 3.07 6.49 11.34", "Ag 2.96 3.34 11.87", "Ag 3.20 0.62 12.32", "Ag 0.87 5.10 12.33", "Ag 4.09 5.17 13.48", "Ag 6.49 0.69 13.49", "Ag -0.81 3.47 13.76", "Ag -0.68 6.49 14.22", "Ag 1.73 2.12 14.31", "Ag 1.67 4.91 14.94", "Ag 4.08 0.51 15.07", "Ag 4.03 3.32 15.54", "Ag 4.05 6.32 15.96", "Ag 6.46 1.86 16.13", "Ag -0.72 4.71 16.49", "Ag 1.72 0.35 16.81", "Ag 1.68 3.18 17.18", "Ag 1.67 6.08 17.52", "Ag 4.09 1.64 17.82", "Ag 4.04 4.53 18.19", "Ag 6.45 0.14 18.55", "Ag -0.67 2.99 18.83", "Ag -0.70 5.87 19.14", "Ag 1.70 1.47 19.51", "Ag 1.68 4.35 19.84", "Ag 1.69 7.23 20.15", "Ag 4.07 2.80 20.48", "Ag 4.04 5.70 20.86", "Ag 6.46 1.26 21.23", "Ag -0.68 4.13 21.51", "Ag -0.71 6.98 21.78", "Ag 1.70 2.65 22.17", "Ag 1.67 5.54 22.50", "Ag 4.09 1.05 22.76", "Ag 4.08 3.99 23.13", "Ag 3.99 6.79 23.72", "Ag -0.70 2.41 23.93", "Ag -0.72 5.23 24.21", "Ag 1.67 0.81 24.28", "Ag 1.78 3.97 24.81", "Ag 1.54 6.68 25.26", "Ag 3.87 2.21 25.27"]}, "run_times": ["search for the boundary's low forms, on the learned potential NEP89 (in LAMMPS) and the learned potential PET-MAD, 2 runs: 274 to 365 s each on 16 vCPUs (Intel Xeon).", "r²SCAN relaxation of the bulk, in our DFT code (1 atoms): 17 s on 16 vCPUs (AMD EPYC).", "r²SCAN relaxation of one form of the boundary, with single points of it and of the perfect crystal, in our DFT code, 3 runs (76 atoms): 673 to 1,558 s each on 16 vCPUs (AMD EPYC 9755, Intel Xeon).", "r²SCAN relaxation of one form of the boundary, with single points of it and of the perfect crystal, in our DFT code (154 atoms): 2,200 s on 32 vCPUs (Intel Xeon).", "r²SCAN relaxation of one form of the boundary, with single points of it and of the perfect crystal, in our DFT code, 2 runs (76 to 154 atoms): 27 to 45 s each on one H100.", "r²SCAN single points of the bicrystal and the perfect crystal, in our DFT code, 3 runs (76 to 154 atoms): 45 to 82 s each on one H100.", "search for the weakest cut, on the learned potential PET-MAD (76 atoms): 99 s on 16 vCPUs (AMD EPYC).", "r²SCAN relaxation and single point of the cleaved cell, in our DFT code, 3 runs (43 to 76 atoms): 30 to 38 s each on one H100.", "PBEsol relaxation of the bulk, in our DFT code (1 atoms): 20 s on 16 vCPUs (AMD EPYC).", "PBEsol single points of the bicrystal and the perfect crystal, in our DFT code (76 atoms): 45 s on one H100.", "PBEsol single point of the cleaved cell, in our DFT code (76 atoms): 18 s on one H100.", "RPBE relaxation of the bulk, in our DFT code (1 atoms): 13 s on 16 vCPUs (AMD EPYC).", "RPBE single points of the bicrystal and the perfect crystal, in our DFT code (76 atoms): 39 s on one H100.", "RPBE single point of the cleaved cell, in our DFT code (76 atoms): 20 s on one H100.", "search for the perfect crystal's weakest flat cut, on the learned potential PET-MAD (43 atoms): 24 s on 8 vCPUs (AMD EPYC)."]}